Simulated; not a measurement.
{"formula": "Ba14Ir3Au6", "space_group": "P3m1", "property": "electric field gradients and quadrupole couplings", "method": {"name": "r²SCAN", "program": "dft", "known_error": "These runs use's own PAW data, which differ from the ground state's."}, "notes": ["The gradients are for atoms at rest. Vzz is the tensor's principal value of largest size. A coupling is the size of eQVzz/h, for the isotope's tabulated quadrupole moment Q (Stone, IAEA, INDC(NDS)-0833, 2021). A site's number counts its element's sites in the structure's order.", "Spin–orbit coupling is left out, which can move the gradients at and beside Ir and Au. In our tests it moved some heavy elements' by next to nothing, and Bi's in Bi₂Se₃ by over half."], "caution": "Some of these results are doubtful; see the notes after them.", "structure": {"cell": {"a": 11.382, "c": 7.927}, "sites": [["Ba", "1a", 0, 0, 0], ["Ba", "1b", "1/3", "2/3", 0.4895], ["Ba", "3d", 0.1223, 0.8777, 0.5524], ["Ba", "3d", 0.2106, 0.7894, 0.0398], ["Ba", "3d", 0.5439, 0.4561, 0.701], ["Ba", "3d", 0.7935, 0.2065, 0.2374], ["Ir", "1a", 0, 0, 0.3579], ["Ir", "1b", "1/3", "2/3", 0.8482], ["Ir", "1c", "2/3", "1/3", 0.4662], ["Au", "3d", 0.4783, 0.5217, 0.3082], ["Au", "3d", 0.8535, 0.1465, 0.8213]], "relaxed_in": "r²SCAN", "starting_structure": "a calculated one from the Alexandria database"}, "values": {"sites": {"Ba1": {"Vzz_1e21_V_per_m2": 0.31, "asymmetry": 0.0, "isotope": "137Ba", "quadrupole_coupling_size_MHz": 1.77, "highest_NQR_line_MHz": 0.886}, "Ba2": {"Vzz_1e21_V_per_m2": 2.96, "asymmetry": 0.0, "isotope": "137Ba", "quadrupole_coupling_size_MHz": 16.9, "highest_NQR_line_MHz": 8.45}, "Ba3": {"Vzz_1e21_V_per_m2": 5.35, "asymmetry": 0.08, "isotope": "137Ba", "quadrupole_coupling_size_MHz": 30.5, "highest_NQR_line_MHz": 15.3}, "Ba4": {"Vzz_1e21_V_per_m2": 5.99, "asymmetry": 0.42, "isotope": "137Ba", "quadrupole_coupling_size_MHz": 34.2, "highest_NQR_line_MHz": 17.6}, "Ba5": {"Vzz_1e21_V_per_m2": 3.21, "asymmetry": 0.33, "isotope": "137Ba", "quadrupole_coupling_size_MHz": 18.3, "highest_NQR_line_MHz": 9.32}, "Ba6": {"Vzz_1e21_V_per_m2": 4.8, "asymmetry": 0.6, "isotope": "137Ba", "quadrupole_coupling_size_MHz": 27.4, "highest_NQR_line_MHz": 14.5}, "Ir1": {"Vzz_1e21_V_per_m2": 7.66, "asymmetry": 0.0, "isotope": "191Ir", "quadrupole_coupling_size_MHz": 151, "highest_NQR_line_MHz": 75.6}, "Ir2": {"Vzz_1e21_V_per_m2": 11.2, "asymmetry": 0.0, "isotope": "191Ir", "quadrupole_coupling_size_MHz": 222, "highest_NQR_line_MHz": 111}, "Ir3": {"Vzz_1e21_V_per_m2": 4.04, "asymmetry": 0.0, "isotope": "191Ir", "quadrupole_coupling_size_MHz": 79.6, "highest_NQR_line_MHz": 39.8}, "Au1": {"Vzz_1e21_V_per_m2": 11.8, "asymmetry": 0.66, "Vzz_axis": "at 45° to its shortest bond (to Ba)", "isotope": "197Au", "quadrupole_coupling_size_MHz": 156, "highest_NQR_line_MHz": 83.7}, "Au2": {"Vzz_1e21_V_per_m2": 9.62, "asymmetry": 0.94, "Vzz_axis": "at right angles to c", "isotope": "197Au", "quadrupole_coupling_size_MHz": 127, "highest_NQR_line_MHz": 72.3}}}, "ground_state": {"method": "r²SCAN", "program": "dft", "energy_above_hull_meV_per_atom": null, "magnetic_order": "none"}, "notes_on_the_results": {"notes": ["By Löwdin's projections in the DFT code, Au1's d orbitals hold 9.72 electrons, and dxy + dx²−y² − (dxz + dyz)/2 − dz² is +0.01, with z along the axis of Vzz; Au2's d orbitals hold 9.73 electrons, and dxy + dx²−y² − (dxz + dyz)/2 − dz² is +0.01, with z along the axis of Vzz. These counts move charge from anions to cations, so they compare only between sites with like neighbours, and to about 0.03 electron. A positive imbalance makes Vzz more positive, but uneven p orbitals, which aren't counted, often outweigh it.", "The gradient at Au1 and Au2 is less sure than the known error says. Those of linear gold(I) were 11 to 38% too small, and those of square-planar gold(III) up to 1.9 mm/s off, most of all where the measured one is near zero.", "The gradient at Ir1, Ir2 and Ir3 is less sure than the known error says.", "At Ba1, Ba2, Ba3, Ba4, Ba5, Ba6, Ir1, Ir2 and Ir3, a coarser mesh of k-points may change the gradient by up to a quarter, or by 0.04 × 10²¹ V/m² where it is small.", "Where the asymmetry is near 1, Vzz's sign and axis say little.", "The remaining notes are on the crystal's structure and ground state.", "We don't give the energy above the hull, which is in doubt."]}, "run_times": {"this_property": ["r²SCAN single point with electric field gradients (23 atoms, 243 k-points): 2.8 min on 4 vCPUs (Intel Xeon).", "r²SCAN single point with electric field gradients on a coarser k-mesh as a check (23 atoms, 144 k-points): 2.4 min on 4 vCPUs (Intel Xeon).", "r²SCAN single point (23 atoms, 144 k-points): 2.3 min on 16 vCPUs (Intel Xeon).", "Together these used 57 vCPU-minutes."]}}